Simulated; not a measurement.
{"material": "amorphous Sn₅₅In₃₉W₆ oxide", "nominal_atomic_percent": {"In": 13.61, "O": 65.1, "Sn": 19.2, "W": 2.09}, "how_its_cells_were_made": "The learned potential PET-MAD-S 1.6 cooled 6 melts of about 102 atoms (starting temperature 3500 to 3800 K) at 76 to 84 K/ps, with its pressure corrected to DFT's, to 45% of their starting temperature, and then to 300 K in a few ps. VASP, in r²SCAN+rVV10 without spin, then relaxed each glass's atoms and volume at 0 K. Springs kept the hot anions from pairing. So fast a quench leaves more disorder than a real glass has, and the composition may really crystallise or unmix.", "cell": "Number 3 of 6. One cell's values scatter about the glass's.", "atoms_in_the_cell": {"In": 14, "O": 67, "Sn": 20, "W": 2}, "structure": {"method": "A learned potential's quench, last relaxed in r²SCAN+rVV10 by our DFT code.", "cubic_cell_side_angstrom": 11.112, "positions_angstrom": {"In": [[4.02, 1.7, 5.29], [0.29, 0.58, 1.74], [5.22, 9.98, 6.13], [7.48, 9.4, 3.87], [4.33, 5.0, 0.58], [5.08, 10.26, 0.54], [0.47, 0.85, 7.66], [6.16, 4.44, 3.24], [6.5, 7.01, 6.8], [1.11, 4.95, 0.92], [4.82, 7.54, 3.34], [6.86, 7.59, 0.93], [7.08, 1.36, 7.64], [8.67, 6.55, 9.54]], "O": [[0.44, 11.06, 3.74], [2.99, 3.46, 5.75], [10.21, 11.04, 6.33], [8.27, 8.24, 2.38], [2.32, 1.18, 8.82], [9.31, 10.52, 8.77], [0.73, 9.58, 10.39], [9.19, 4.68, 8.71], [4.24, 6.21, 9.82], [3.31, 10.71, 5.43], [5.9, 10.84, 4.26], [9.73, 10.87, 0.79], [2.48, 4.3, 10.36], [6.45, 0.61, 1.46], [10.46, 4.86, 6.22], [6.2, 8.71, 10.49], [1.1, 8.75, 5.0], [1.76, 5.58, 4.75], [4.31, 1.34, 0.1], [5.98, 4.12, 10.6], [2.24, 6.57, 1.83], [8.02, 5.74, 6.0], [5.39, 8.57, 7.65], [5.21, 3.19, 1.74], [10.47, 6.73, 4.11], [2.97, 8.43, 3.39], [10.56, 4.98, 2.15], [10.89, 1.11, 9.74], [4.34, 10.37, 9.58], [3.24, 7.64, 6.01], [2.81, 4.07, 1.84], [6.78, 6.19, 8.77], [3.59, 8.52, 0.16], [2.59, 7.91, 8.52], [8.95, 8.63, 5.3], [0.26, 7.44, 7.08], [0.09, 7.94, 1.97], [6.07, 8.21, 5.02], [4.98, 0.89, 7.06], [8.44, 2.48, 11.03], [4.2, 3.14, 8.62], [6.81, 3.45, 7.33], [10.55, 2.17, 2.92], [4.95, 5.59, 7.06], [7.25, 10.63, 6.74], [8.98, 2.88, 4.97], [1.5, 10.07, 7.36], [3.23, 1.09, 3.31], [1.67, 1.76, 0.75], [8.15, 5.34, 3.22], [1.02, 6.68, 10.58], [7.6, 2.86, 2.42], [0.61, 2.0, 5.77], [5.75, 2.6, 4.43], [4.8, 5.66, 4.27], [9.34, 8.5, 10.47], [11.07, 3.64, 10.8], [9.08, 2.15, 7.75], [1.85, 10.16, 1.73], [0.53, 3.08, 8.21], [8.8, 7.73, 7.69], [2.1, 5.32, 7.39], [6.32, 1.3, 9.57], [8.49, 6.28, 0.49], [5.58, 6.13, 1.81], [5.74, 9.02, 2.17], [8.53, 0.25, 3.86]], "Sn": [[1.07, 3.85, 6.4], [1.3, 7.16, 3.59], [5.62, 4.52, 8.65], [6.51, 2.29, 0.26], [1.47, 2.54, 9.99], [9.3, 3.69, 3.05], [2.3, 10.31, 3.75], [8.68, 3.97, 6.77], [3.49, 5.49, 5.76], [2.31, 6.01, 9.21], [9.66, 2.89, 9.59], [8.92, 9.66, 7.0], [10.2, 1.12, 4.69], [4.31, 1.18, 9.03], [1.7, 8.31, 0.71], [6.82, 1.24, 3.38], [4.5, 8.35, 9.41], [9.73, 6.83, 5.94], [9.5, 6.73, 2.25], [3.4, 2.19, 1.69]], "W": [[10.12, 10.07, 10.36], [1.74, 8.43, 6.75]]}}, "density": {"method": "The volume that VASP's r²SCAN+rVV10 gave after the learned potential's quench.", "known_error": "It was 4% from the measured density (root mean square) in 45 oxide glasses and dense films.", "g_per_cm3": 6.56}, "thermal_conductivity": {"method": "Calculated by the harmonic theory of Allen and Feldman, in r²SCAN+rVV10 without spin, by our plane-wave PAW DFT code. That relaxed the cell's atoms again at its volume, to 0.003 eV/Å, and found its force constants by perturbation theory, at 500 eV and Γ. They were interpolated to 4×4×4 wavevectors, with the long-ranged forces of the Born charges. A mode's diffusivity sums its couplings to the others by the heat flux, and we gave that sum's delta function a Gaussian's standard deviation of 1 meV, which is four spacings of the lower half of the modes. The modes have Bose–Einstein statistics, and the structure is frozen at every temperature. Anharmonicity, the long free paths of sound waves, any electrons' heat and a film's interfaces are left out.", "known_error": "It usually reads low, and it failed its check on films. For about 55 bulk oxide glasses at room temperature, it gave a median 0.8 of the measured value, and 0.65 to 1.1 for eight in ten. About a quarter of those were measured as diffusivities, which we multiplied by our own heat capacities. For 19 oxide and nitride films the median was 0.8 too, but that range was 0.5 to 1.6, and it predicted the changes between one laboratory's films no better than assuming none. In–Zn and In–Ga–Zn oxides read 0.45 to 0.75, and no oxide of Hf or Zr could be checked. Other temperatures are nearly unchecked, and the cold values can be much lower still, as Si₃N₄'s was at 100 K.", "at_300_k_w_per_m_k": 0.748, "along_x_y_and_z_at_300_k_w_per_m_k": [0.691, 0.816, 0.736], "by_temperature_w_per_m_k": {"100 K": 0.416, "150 K": 0.549, "200 K": 0.64, "250 K": 0.703, "300 K": 0.748, "400 K": 0.802, "500 K": 0.831, "600 K": 0.849}}, "dielectric_response": {"method": "Perturbation theory in r²SCAN+rVV10 by our DFT code, on a shifted 2×2×2 mesh, with the ions' part from the harmonic modes at Γ. One soft mode can dominate that part in a cell.", "known_error": "These weren't themselves checked against measurements. In 356 oxide cells both constants were a median 2% above those of a method in VASP, whose static constant erred by about 25% against measured oxides. That one was 1.6 to 1.8 times too high for five of nine films with much La or Zr, and only 0.4 to 0.6 of the four highest measured constants, those of Nb₂O₅, SrTa₂O₆, LaLuO₃ and a bismuth borate.", "electronic_dielectric_constant": 4.22, "static_dielectric_constant": 13.1, "mean_born_charges_e": {"In": 3.38, "O": -2.08, "Sn": 4.06, "W": 5.25}}, "run_times": ["r²SCAN+rVV10 relaxation, perturbation theory with a field and Allen–Feldman sums in our DFT code (103 atoms): 672 s on 16 vCPUs (AMD EPYC)."]}